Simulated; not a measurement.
{"formula": "Fe5AlSi4", "space_group": "P4/mmm", "property": "Mössbauer parameters", "of": {"nucleus": "57Fe"}, "method": {"name": "r²SCAN", "program": "dft", "known_error": "In our tests its isomer shifts missed 37 measured ones by 0.07 mm/s on average, and its splittings were typically a quarter off, but far more in FeSi, FeP and FeSe and where d orbitals are nearly degenerate."}, "notes": ["The parameters are for atoms at rest. Velocities are for the γ ray of 14.41 keV. The splitting has the sign of eQVzz, for the excited level's tabulated quadrupole moment Q of +160 mb (Stone, IAEA, INDC(NDS)-0833, 2021). A site's number counts its element's sites in the structure's order.", "The isomer shift is against α-iron, at room temperature, from the density at the nucleus by a straight line that is fitted to the measured shifts of 37 sites.", "The remaining notes are on the crystal's structure and ground state.", "r²SCAN puts the magnetic metals Cr, Fe and Co too low in energy beside many of their compounds, so one that has been made can seem unstable, most of all where that element is among its competing phases."], "structure": {"cell": {"a": 2.743, "c": 13.763}, "sites": [["Fe", "1a", 0, 0, 0], ["Fe", "2g", 0, 0, 0.1958], ["Fe", "2g", 0, 0, 0.3905], ["Al", "1d", 0.5, 0.5, 0.5], ["Si", "2h", 0.5, 0.5, 0.0995], ["Si", "2h", 0.5, 0.5, 0.2997]], "relaxed_in": "r²SCAN", "starting_structure": "a calculated one from the Alexandria database"}, "values": {"sites": {"Fe1": {"isomer_shift_mm_per_s": 0.21, "quadrupole_splitting_mm_per_s": -0.21, "Vzz_1e21_V_per_m2": -1.26, "asymmetry": 0, "Vzz_axis": "along c"}, "Fe2": {"isomer_shift_mm_per_s": 0.21, "quadrupole_splitting_mm_per_s": -0.23, "Vzz_1e21_V_per_m2": -1.39, "asymmetry": 0, "Vzz_axis": "along c"}, "Fe3": {"isomer_shift_mm_per_s": 0.16, "quadrupole_splitting_mm_per_s": 0.28, "Vzz_1e21_V_per_m2": 1.71, "asymmetry": 0, "Vzz_axis": "along c"}}, "mean_isomer_shift_mm_per_s": 0.19}, "ground_state": {"method": "r²SCAN", "program": "dft", "energy_above_hull_meV_per_atom": 18, "magnetic_order": "none"}, "notes_on_the_results": {"notes": ["By Löwdin's projections, Fe1's d orbitals hold 7.23 electrons, and dxy + dx²−y² − (dxz + dyz)/2 − dz² is −0.02, with z along the axis of Vzz; Fe2's d orbitals hold 7.23 electrons, and dxy + dx²−y² − (dxz + dyz)/2 − dz² is −0.01, with z along the axis of Vzz; Fe3's d orbitals hold 7.25 electrons, and dxy + dx²−y² − (dxz + dyz)/2 − dz² is 0.00, with z along the axis of Vzz. These counts move charge from anions to cations, so they compare only between sites with like neighbours, and to about 0.03 electron. A positive imbalance makes Vzz more positive, but uneven p orbitals, which aren't counted, often outweigh it."]}, "run_times": {"this_property": ["r²SCAN single point with electric field gradients (10 atoms, 3,600 k-points): 11 s on 16 vCPUs (AMD EPYC).", "r²SCAN single point with electric field gradients (10 atoms, 1,734 k-points): 24 s on 4 vCPUs (AMD EPYC).", "r²SCAN single point (10 atoms, 900 k-points): 23 s on 4 vCPUs (AMD EPYC).", "Together these used 6.1 vCPU-minutes."]}}